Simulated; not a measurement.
{"property": "core-level binding energies and their shifts (XPS)", "surface": "TiN(111), with a full layer of O in the places of the next N, and H on one O in three", "species": "Hf(OMe)4 (tetramethoxohafnium), adsorbed whole. Its Hf is bonded to 1 O of the surface. It accepts 3 hydrogen bonds.", "structure_from": "r²SCAN+rVV10 in our DFT code relaxed it, after a search with a learned potential. It's the lowest structure found in which the adsorbate stays whole, and its reactions, which may lead lower, weren't searched for. In that functional it lies at -2.30 eV from the clean slab and the free adsorbate.", "series": ["Core levels after adsorption of compounds of Hf on TiN(111), with a full layer of O in the places of the next N, and H on one O in three, changing the ligands", "Core levels after adsorption of Hf(OMe)4 on the metals, nitrides and oxides that meet in selective deposition, changing the surface", "Core levels after adsorption of Hf(OMe)4 on TiN(111), changing how the surface is ended"], "slab": "The slab was cut from the bulk crystal, with 7 atomic layers, of which 4 are Ti. The lowest 3 are held at the bulk's places. A held layer of O covers its back. Here its cell has 48 Ti, 36 N, 28 O, 16 H, Hf and 4 C in all, on 0.93 nm², which makes 1.08 of the added species per nm². The full, ordered layer is an idealised ending.", "definition": "A binding energy is the energy that takes one electron out of that atom's core shell, with the other electrons relaxed and the nuclei held, as in the main line of an X-ray photoelectron spectrum (XPS). It counts from the Fermi level. For a shift from a gas, the clean face's work function is added. A shift is this line less the other, so that a positive one is a higher binding energy. Its initial-state part is the change in the depth of the shell's Kohn–Sham level without a hole, and its final-state part is the rest, which is negative where the hole is better screened. Satellites, multiplets and vibrations are left out.", "method": "Plane-wave PAW DFT in VASP 6.6.1, in r²SCAN, RPBE and PBEsol, all on that one structure, with a cutoff of 450 eV, real-space projectors, Gaussian smearing of 0.15 eV, a shifted 3×3 mesh, and the Coulomb kernel cut off across the vacuum. The PAW files are Ti_sv, N_GW, O, H, Hf_sv_GW and C. Each energy is the difference of two self-consistent total energies, with and without the hole (ΔSCF). The hole is spherical and has no spin, and the rest of the core is frozen. The runs have no spin. The electron goes to the Fermi level. Our own classical correction, for a charge and its mirror image with the calculated dipole, takes out the repulsion of the hole's periodic images. Charges are Bader's, from critic2, and count the hole's own. They're only a rough guide to a shift, since a hole makes its atom's basin swell, and the border between two atoms of one element moves easily. So a species' gain of Bader electrons overstates what the hole draws from the slab, most of all where its atom is bonded to the surface. A bond here is a distance within about 0.4 Å of the sum of two covalent radii.", "scale": "The calculation gives only differences, so each functional is made to match one measured line of each element, which no shift depends on: Hf 4f7/2 at 14.2 eV from the Fermi level in hafnium (as given by the X-Ray Data Booklet); O 1s at 539.9 eV in H2O gas (as given by Ozaki et al., 2016); C 1s at 290.84 eV in CH4 gas (as given by Wang and Chong, 2025); N 1s at 405.52 eV in NH3 gas (as given by Jana and Herbert, 2023); Ti 2p3/2 at 453.8 eV from the Fermi level in titanium (as given by the X-Ray Data Booklet).", "known_errors": "Our lab check was on faces of metals, clean and with atoms or small molecules. r²SCAN missed 19 measured shifts of the substrate's own top atoms by 0.07 eV on average, or 20% of their mean size (RPBE by 0.06 eV and PBEsol by 0.06 eV), and by 0.1 at most, and had the right sign in 15 of the 15 of 0.2 eV or more. It missed 34 binding energies by 0.20 eV on average, or 0.05% (RPBE by 0.26 eV and PBEsol by 0.27 eV), and by 0.7 at most. In a change of those from one species or surface to another it missed by 0.29 eV, or 23% of the changes' mean size. That met our own marks. It had no case like this one, with such a species on this sort of substrate, so these values' errors may be larger. A transition metal's own line in a compound is less sure: r²SCAN missed 6 measured shifts of Ti, Cr, Fe and Co between gases by 0.45 eV on average, or 18% (HSE06 by 0.30 eV). The scale of Hf and Ti is set in a metallic crystal, and carries over to other materials less well. On such scales r²SCAN's binding energies of gases were off from measurements by -0.1 to +0.1 eV for Sn, -1.2 to -0.3 eV for Ti, -1.1 to -0.3 eV for Cr, +0.3 to +0.4 eV for Fe and +0.2 to +0.9 eV for Co (at most 0.3%), and no other element was tested. A distance between such a line and another element's has that error too, and shifts between like compounds should be surer. On the molecules by which we chose the PAW files, r²SCAN's shifts differed on average from those of all-electron PySCF, whose whole core relaxes, by 0.04 eV for Hf (2%; 3 molecules; 0.25 eV in the final-state part alone), 0.03 eV for O (2%; 8 molecules; 0.05 eV in the final-state part alone), 0.05 eV for C (1%; 10 molecules; 0.03 eV in the final-state part alone), 0.04 eV for N (1%; 8 molecules; 0.02 eV in the final-state part alone) and 0.09 eV for Ti (3%; 3 molecules; 0.10 eV in the final-state part alone). In tests on Al, Cu or Ru, a line moved by 0.02 eV on average and 0.07 at most with the holes twice as far apart, at the same coverage (6 holes, in PBEsol); by 0.01 eV on average and 0.02 at most with a finer k-mesh (6 holes, in PBEsol); by 0.04 eV on average and 0.14 at most with a cutoff of 600 eV and exact projectors (6 holes, in r²SCAN). At the top of a tall species the holes' distance moved one by 0.11 eV. No thicker slab of a metal was tested. No shift of a surface species from a free molecule was checked against measurements, and such a one also has the error of the face's vacuum level. The lines are for this coverage, and include the field of the species in the other cells. In three PBEsol tests outside metals, a quarter of the coverage moved a line by 0.14 to 0.37 eV, or 14 to 27% of the species' change to the vacuum level. A line also depends on its structure: bonds 0.02 Å shorter moved one molecule's Hf 4f by 0.22 eV.", "substrate": {"about": "Its own lines are of a hole in a supercell of 128 atoms of the bulk crystal, at the slab's calculated lattice. The scales' crystals have lattices of their own, so even a pure metal's line can differ a little from the one that sets its scale.", "binding_energy_eV": {"Ti 2p3/2": {"r²SCAN": 454.73, "RPBE": 454.75, "PBEsol": 454.76}, "N 1s": {"r²SCAN": 397.22, "RPBE": 397.22, "PBEsol": 397.43}}, "clean_face's_work_function_eV": {"r²SCAN": 3.48, "RPBE": 3.35, "PBEsol": 3.56}, "work_function_with_the_species_in_r²SCAN_eV": 2.9}, "lines": [{"line": "Hf 4f7/2", "atom": "Hf1", "which_is": "Hf in Hf(OMe)4, bonded to 4 O, and to O of the surface", "atoms_like_it_with_itself": 1, "bond_lengths_ang": {"O": [1.93, 2.01, 2.01, 2.01], "surface O": [2.16]}, "height_over_the_clean_face's_outermost_heavy_atom_ang": 2.2, "doubt": "With a hole in every cell the work function is under 2 eV, so the species probably draws too many electrons. In one such test, putting the holes twice as far apart cut those by 30%, and the line by 0.11 eV.", "binding_energy_eV": {"r²SCAN": 17.0, "RPBE": 16.78, "PBEsol": 16.62}, "shifts": [{"from": "free Hf(OMe)4's Hf bonded to 4 O", "eV": {"r²SCAN": -1.04, "RPBE": -1.12, "PBEsol": -1.03}, "initial-state_part_in_r²SCAN_eV": 0.92, "final-state_part_in_r²SCAN_eV": -1.96}], "in_r²SCAN": {"bader_charge_without_and_with_the_hole_e": [2.62, 2.58], "species'_gain_of_bader_electrons_with_the_hole": 0.77, "correction_for_the_hole's_images_already_included_eV": -0.05}}, {"line": "O 1s", "atom": "O2", "which_is": "O in Hf(OMe)4, bonded to C and Hf", "atoms_like_it_with_itself": 4, "bond_lengths_ang": {"C": [1.41], "Hf": [2.01]}, "hydrogen_bonds": ["accepted from O, 1.44 Å from the H"], "height_over_the_clean_face's_outermost_heavy_atom_ang": 2.2, "doubt": "With a hole in every cell the work function is under 2 eV, so the species probably draws too many electrons. In one such test, putting the holes twice as far apart cut those by 30%, and the line by 0.11 eV.", "binding_energy_eV": {"r²SCAN": 532.74, "RPBE": 532.68, "PBEsol": 532.77}, "shifts": [{"from": "free Hf(OMe)4's O bonded to C and Hf", "eV": {"r²SCAN": -0.67, "RPBE": -0.75, "PBEsol": -0.67}, "initial-state_part_in_r²SCAN_eV": 0.68, "final-state_part_in_r²SCAN_eV": -1.35}], "in_r²SCAN": {"bader_charge_without_and_with_the_hole_e": [-1.23, -0.71], "species'_gain_of_bader_electrons_with_the_hole": 0.39, "range_of_the_like_atoms'_initial-state_shifts_from_this_one_eV": [-0.27, 0.01], "correction_for_the_hole's_images_already_included_eV": -0.16}}, {"line": "C 1s", "atom": "C3", "which_is": "C in Hf(OMe)4, bonded to 3 H and O", "atoms_like_it_with_itself": 4, "bond_lengths_ang": {"H": [1.09, 1.09, 1.09], "O": [1.42]}, "height_over_the_clean_face's_outermost_heavy_atom_ang": 3.2, "doubt": "With a hole in every cell the work function is under 2 eV, so the species probably draws too many electrons. In one such test, putting the holes twice as far apart cut those by 30%, and the line by 0.11 eV.", "binding_energy_eV": {"r²SCAN": 287.65, "RPBE": 287.45, "PBEsol": 287.45}, "shifts": [{"from": "free Hf(OMe)4's C bonded to 3 H and O", "eV": {"r²SCAN": -0.85, "RPBE": -1.08, "PBEsol": -0.93}, "initial-state_part_in_r²SCAN_eV": 0.35, "final-state_part_in_r²SCAN_eV": -1.2}], "in_r²SCAN": {"bader_charge_without_and_with_the_hole_e": [0.52, -0.67], "species'_gain_of_bader_electrons_with_the_hole": 0.57, "range_of_the_like_atoms'_initial-state_shifts_from_this_one_eV": [0.0, 0.22], "correction_for_the_hole's_images_already_included_eV": -0.06}}, {"line": "O 1s", "atom": "O4", "which_is": "surface O bonded to 3 Ti, and to Hf of the species", "atoms_like_it_with_itself": 1, "bond_lengths_ang": {"Ti": [2.1, 2.1, 2.11], "species Hf": [2.16]}, "height_over_the_clean_face's_outermost_heavy_atom_ang": 0.1, "binding_energy_eV": {"r²SCAN": 530.96, "RPBE": 530.8, "PBEsol": 531.03}, "in_r²SCAN": {"bader_charge_without_and_with_the_hole_e": [-1.35, -0.85], "correction_for_the_hole's_images_already_included_eV": -0.03}}], "agreement_of_the_functionals": {"shifts_whose_sign_they_agree_on": 3, "shifts_whose_sign_they_disagree_on": 0, "their_mean_span": "0.13 eV, or 16% of the shifts' mean size"}, "clean_face's_top_atoms'_binding_energies_in_r²SCAN_eV": ["O bonded to H and 3 Ti, 0.0 Å deep: 532.67", "O bonded to 3 Ti, 0.1 Å deep: 530.14"], "structure": {"about": "In Å, with z along the outward normal. The atoms with lines are numbered, and the rest of the species and the slab's nearest atoms follow.", "cell_ang": [[10.347, 0.0, 0.0], [-5.174, 8.961, 0.0], [0.0, 0.0, 26.0]], "atoms": ["Hf1 0.00 0.00 0.00", "O2 -1.77 0.95 -0.02", "C3 0.25 -3.01 0.96", "O4 0.00 0.01 -2.16", "C 2.52 1.67 0.97", "O 1.71 1.05 -0.02", "H 2.20 1.37 1.97", "H 3.56 1.38 0.82", "H 2.44 2.76 0.88", "C -0.01 0.01 3.32", "O 0.00 0.00 1.93", "H 0.89 -0.46 3.73", "H -0.06 1.04 3.71", "H -0.88 -0.54 3.71", "O 0.06 -2.01 -0.01", "H -0.51 -3.79 0.84", "H 0.16 -2.58 1.97", "H 1.24 -3.46 0.85", "C -2.74 1.27 0.96", "H -3.63 0.64 0.82", "H -2.34 1.12 1.96", "H -3.04 2.32 0.84", "H -2.32 1.33 -1.30", "H 2.31 1.35 -1.30", "H 0.01 -2.67 -1.30", "Ti -1.71 -0.04 -3.39", "Ti 0.90 -1.45 -3.39", "Ti 0.81 1.52 -3.39", "O 2.58 1.49 -2.28", "O -2.58 1.50 -2.29", "O 0.00 -2.98 -2.28", "N -0.86 -1.49 -4.55", "N -0.87 1.50 -4.55", "N 1.73 0.01 -4.55", "O -2.57 -1.48 -2.33", "O -0.01 2.98 -2.33", "O 2.58 -1.48 -2.34", "O -5.17 0.00 -2.34"]}, "run_times": ["the ground state of a slab in VASP, in PBEsol and then RPBE and then r²SCAN (133 atoms): 4,244 s on 16 vCPUs (AMD EPYC).", "a core hole of a slab in VASP, in PBEsol and then RPBE and then r²SCAN, 4 runs (133 atoms): 3,832 to 10,860 s each on 16 vCPUs (AMD EPYC)."]}